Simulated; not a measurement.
{"material": "amorphous SiO₂/largely crystalline HfO₂ with an oxide layer of 75% Ga and 25% Nb", "family": "dipole layers between amorphous silica and largely crystalline hafnia", "design": {"dopant": "Nb", "codopant": "Ga", "share": 75}, "added_cations_1e14_per_cm2": {"Ga": 5.44, "Nb": 1.81}, "method": "Learned potentials made this structure. NEP89 quenched the two films, and PET-MAD relaxed them, and then, with every mass set to 25 u, melted the middle of the stack at 5000 K, held it at 3200 K for 4.5 ps, cooled it to 1400 K in 9 ps and then to 100 K, and relaxed it. r²SCAN at 500 eV (PAW, Γ point, dipole correction) then relaxed it for up to 12 steps, towards 0.12 eV/Å. Atoms tagged 0 stayed where the potentials put them, and those tagged 2 moved as one body. The undoped stacks' and crystalline oxides' values were calculated beforehand in the DFT code, with the same PAW files. A threshold shift is the vacuum step of a blank, which is the same stack with a layer of HfO₂, less this stack's.", "check_against_measurements": "This method missed its check: for six elements, differences between mean shifts were 0.32 V off, where 0.25 was allowed and predicting no change gives 0.44. That supports a large change's direction, and not its size. The other quantities are unchecked. No measured shift was compared for Ga. No measured shift was compared for Nb.", "limits": "There is no silicon channel, gate metal or fixed charge, and the layer was put at the interface by hand. The potentials have no explicit long-range electrostatics. PET-MAD's energies favour large dipoles more than r²SCAN's do, so it probably exaggerates differences between layers. The slab's free faces can set its gap. The melt's height is fixed by an assumed volume for each oxide, which the added thickness mostly repeats.", "note": "This is one small glass. Its step scatters from glass to glass by 0.6 to 1.2 V, depending on the layer, so only the mean of many is a prediction. A state's shares are as the DFT code divides it among the atoms, and another division would give other shares.", "zero_of_the_shifts": "The blank only adds HfO₂ to HfO₂, which should shift nothing, yet its vacuum step lies 0.26 ± 0.05 V from that of the stack with no layer, for an unknown cause. So the zero of these shifts is unsure by about that much, and those from the blank were mostly more negative than the measured ones.", "threshold_shift_of_all_cells_V": {"mean": 0.107, "standard_error": 0.062, "cells": 126, "mean_from_the_stack_with_no_layer": 0.369}, "r2SCAN": {"vacuum_step_hafnia_less_silica_eV": -0.829, "slab_gap_eV": 3.984, "highest_filled_state_shares": {"O": 0.96, "Si": 0.0, "Hf": 0.03, "Nb": 0.0, "Ga": 0.01}, "lowest_empty_state_shares": {"O": 0.32, "Si": 0.02, "Hf": 0.02, "Nb": 0.63, "Ga": 0.01}, "threshold_shift_V": -0.055, "largest_force_left_eV_per_angstrom": 0.108, "dopants": {"Ga": {"effective_coordination_number": 4.09, "oxygen_bond_angstrom": 1.87, "share_of_its_oxygens_on_Si": 0.0, "share_of_its_oxygens_on_Hf": 0.9}, "Nb": {"effective_coordination_number": 4.47, "oxygen_bond_angstrom": 1.911, "share_of_its_oxygens_on_Si": 0.22, "share_of_its_oxygens_on_Hf": 0.56}}, "Si_O_Si_bridges": 47, "oxygens_on_one_Si": 2, "O_O_bonds": 0}, "structure_from_the_learned_potentials": {"cell_angstrom": [10.5, 10.5, 29.0], "elements": "O Si O O O O Si O O O Si O O Si O O Si Si Si O O Si O O O Si Si O Si O O O Si O O Si Si O O Si O Si O Si O O O O Si Si O O Si O O Si O O Si O O O O O O O Si O O O Si O O O Hf O O O O O Hf O O Hf O O Hf O O O Hf O O O Hf O O O Hf O Hf O O O O O O O O O O O Hf O O Hf Hf Hf O O Hf O O Hf Hf Hf Hf Hf Hf Hf O O O Hf Hf Hf O O O O O O Hf O O O O O O O Nb O O O O Ga O O Ga Ga Nb O O Ga Ga Ga", "tags": "0100100010110011011101001011001101001001100010000001001000010111011011111122122211121122122121122121112221121222221121222221212221111111211112121111111111111111111111", "positions_angstrom": [[7.891, 5.193, 6.415], [9.262, 2.092, 10.594], [6.822, 0.282, 8.144], [1.609, 0.13, 8.095], [1.981, 1.424, 10.333], [0.536, 1.276, 5.973], [8.693, 3.921, 7.079], [8.406, 7.182, 8.116], [3.494, 8.788, 12.137], [0.491, 7.145, 8.008], [8.881, 4.78, 10.148], [7.825, 1.887, 9.913], [2.058, 3.404, 5.465], [9.74, 7.282, 9.054], [9.708, 6.152, 10.201], [7.115, 8.921, 9.984], [4.563, 2.6, 8.353], [2.502, 7.586, 11.608], [3.413, 4.803, 11.538], [7.38, 4.959, 10.666], [5.439, 8.671, 7.848], [10.178, 8.804, 11.574], [3.94, 5.146, 5.326], [1.858, 6.798, 5.735], [3.097, 4.998, 9.937], [4.308, 0.776, 6.024], [6.042, 5.781, 10.961], [0.931, 7.805, 11.888], [6.03, 9.64, 8.998], [7.02, 7.79, 5.942], [8.086, 7.798, 15.108], [3.993, 0.889, 12.048], [7.302, 1.797, 8.41], [9.971, 8.66, 9.934], [4.41, 7.724, 5.58], [0.564, 7.515, 6.412], [7.134, 8.502, 11.536], [9.622, 7.086, 5.784], [4.414, 2.258, 5.276], [3.255, 2.013, 11.114], [0.111, 10.106, 12.413], [1.221, 1.483, 8.897], [6.127, 2.892, 8.451], [3.434, 6.524, 6.062], [5.027, 4.832, 11.776], [3.928, 3.719, 7.399], [5.436, 10.142, 5.667], [4.317, 1.161, 7.616], [8.194, 6.815, 6.535], [3.628, 3.622, 5.81], [8.135, 2.38, 7.126], [2.824, 6.126, 12.271], [0.884, 2.815, 6.394], [3.536, 6.479, 7.672], [10.195, 1.464, 9.425], [1.424, 10.497, 6.473], [8.848, 4.271, 8.639], [2.868, 0.084, 5.737], [5.616, 8.594, 6.231], [9.675, 3.63, 10.933], [0.703, 9.109, 6.154], [6.458, 7.077, 11.838], [2.889, 3.338, 11.99], [4.857, 10.002, 10.07], [10.112, 3.799, 6.305], [4.187, 2.508, 9.901], [3.687, 6.355, 9.247], [1.507, 2.741, 7.91], [5.282, 6.347, 9.634], [8.632, 8.487, 12.116], [4.558, 9.913, 11.673], [2.878, 7.542, 10.012], [1.608, 0.897, 18.319], [6.612, 0.958, 20.013], [10.074, 0.658, 22.195], [8.326, 10.042, 21.908], [6.645, 3.514, 19.893], [6.574, 9.72, 23.72], [8.325, 7.318, 21.716], [8.322, 2.068, 21.708], [6.578, 10.308, 18.263], [6.169, 10.36, 16.189], [7.943, 1.53, 17.811], [4.823, 8.572, 23.297], [9.993, 6.168, 19.899], [7.438, 4.81, 16.133], [1.323, 8.574, 23.3], [1.322, 4.795, 21.91], [6.197, 2.502, 15.905], [4.823, 10.043, 21.905], [8.323, 3.319, 23.294], [6.477, 6.225, 20.053], [8.324, 4.793, 21.908], [1.854, 3.704, 17.374], [8.294, 7.732, 19.594], [3.075, 2.027, 23.664], [3.078, 7.278, 23.673], [0.039, 3.25, 19.518], [6.574, 5.907, 22.199], [10.067, 8.727, 19.908], [10.177, 10.203, 18.258], [8.606, 2.445, 14.538], [4.821, 4.794, 21.909], [6.57, 7.279, 23.668], [6.572, 2.027, 23.662], [2.885, 8.724, 19.746], [10.149, 6.09, 16.404], [4.82, 7.319, 21.713], [3.17, 6.148, 20.067], [4.821, 2.068, 21.708], [10.07, 2.026, 23.667], [1.323, 10.044, 21.907], [3.073, 0.658, 22.193], [1.32, 7.321, 21.718], [10.414, 0.431, 16.444], [6.628, 5.028, 18.43], [8.325, 8.571, 23.299], [6.807, 9.15, 14.707], [3.072, 9.72, 23.72], [1.32, 2.071, 21.71], [4.822, 3.319, 23.294], [10.075, 9.718, 23.724], [10.071, 7.276, 23.676], [1.156, 7.515, 19.642], [10.073, 5.909, 22.202], [1.272, 1.887, 16.262], [1.322, 3.321, 23.296], [6.575, 0.656, 22.192], [3.072, 5.909, 22.201], [8.456, 2.419, 19.601], [4.466, 9.062, 17.87], [3.061, 3.422, 19.79], [3.247, 0.946, 20.164], [3.202, 4.856, 18.397], [4.674, 7.654, 19.599], [4.924, 2.415, 19.655], [6.572, 4.467, 23.722], [3.147, 1.314, 15.862], [6.077, 9.538, 12.401], [4.947, 3.874, 18.086], [8.449, 4.091, 18.327], [10.073, 4.466, 23.724], [10.481, 4.568, 17.975], [3.071, 4.467, 23.724], [1.508, 6.09, 18.157], [10.035, 3.156, 16.596], [5.303, 7.986, 15.097], [6.419, 8.761, 19.647], [4.696, 6.434, 17.89], [0.774, 1.76, 14.311], [8.005, 2.941, 16.157], [7.809, 6.704, 17.933], [2.636, 7.229, 15.756], [9.005, 1.482, 12.031], [8.348, 9.325, 18.112], [8.352, 6.43, 16.165], [4.789, 1.073, 18.123], [9.826, 0.858, 19.95], [3.179, 10.307, 18.677], [4.877, 1.328, 16.216], [9.75, 0.902, 13.658], [0.897, 8.601, 17.79], [8.469, 10.327, 14.372], [4.208, 7.751, 16.457], [1.093, 7.212, 16.587], [1.587, 2.2, 19.793]]}, "structure_after_r2SCAN": {"cell_angstrom": [10.5, 10.5, 29.0], "elements": "O Si O O O O Si O O O Si O O Si O O Si Si Si O O Si O O O Si Si O Si O O O Si O O Si Si O O Si O Si O Si O O O O Si Si O O Si O O Si O O Si O O O O O O O Si O O O Si O O O Hf O O O O O Hf O O Hf O O Hf O O O Hf O O O Hf O O O Hf O Hf O O O O O O O O O O O Hf O O Hf Hf Hf O O Hf O O Hf Hf Hf Hf Hf Hf Hf O O O Hf Hf Hf O O O O O O Hf O O O O O O O Nb O O O O Ga O O Ga Ga Nb O O Ga Ga Ga", "tags": "0100100010110011011101001011001101001001100010000001001000010111011011111122122211121122122121122121112221121222221121222221212221111111211112121111111111111111111111", "positions_angstrom": [[7.891, 5.193, 6.415], [9.271, 2.054, 10.59], [6.822, 0.282, 8.144], [1.609, 0.13, 8.095], [1.968, 1.436, 10.341], [0.536, 1.276, 5.973], [8.693, 3.921, 7.079], [8.406, 7.182, 8.116], [3.482, 8.787, 12.136], [0.491, 7.145, 8.008], [8.911, 4.752, 10.154], [7.824, 1.89, 9.914], [2.058, 3.404, 5.465], [9.74, 7.282, 9.054], [9.724, 6.136, 10.189], [7.122, 8.911, 9.964], [4.563, 2.6, 8.353], [2.53, 7.556, 11.603], [3.432, 4.779, 11.545], [7.418, 4.931, 10.694], [5.439, 8.671, 7.848], [10.181, 8.722, 11.567], [3.94, 5.146, 5.326], [1.858, 6.798, 5.735], [3.093, 4.978, 9.946], [4.308, 0.776, 6.024], [6.06, 5.728, 10.938], [0.946, 7.721, 11.836], [6.03, 9.64, 8.998], [7.02, 7.79, 5.942], [8.072, 7.572, 15.045], [4.007, 0.876, 12.038], [7.302, 1.797, 8.41], [9.968, 8.654, 9.926], [4.41, 7.724, 5.58], [0.564, 7.515, 6.412], [7.129, 8.465, 11.504], [9.622, 7.086, 5.784], [4.414, 2.258, 5.276], [3.255, 2.002, 11.119], [0.126, 9.992, 12.429], [1.221, 1.483, 8.897], [6.127, 2.892, 8.451], [3.434, 6.524, 6.062], [5.046, 4.784, 11.754], [3.928, 3.719, 7.399], [5.436, 10.142, 5.667], [4.317, 1.161, 7.616], [8.194, 6.815, 6.535], [3.628, 3.622, 5.81], [8.135, 2.38, 7.126], [2.874, 6.112, 12.285], [0.884, 2.815, 6.394], [3.536, 6.479, 7.672], [10.186, 1.453, 9.39], [1.424, 10.497, 6.473], [8.848, 4.271, 8.639], [2.868, 0.084, 5.737], [5.616, 8.594, 6.231], [9.695, 3.592, 10.93], [0.703, 9.109, 6.154], [6.417, 7.056, 11.792], [2.902, 3.321, 12.006], [4.855, 9.993, 10.064], [10.112, 3.799, 6.305], [4.182, 2.494, 9.898], [3.712, 6.314, 9.24], [1.507, 2.741, 7.91], [5.315, 6.249, 9.584], [8.627, 8.379, 12.076], [4.559, 9.896, 11.668], [2.95, 7.52, 10.018], [1.605, 0.661, 18.242], [6.616, 0.734, 19.946], [10.075, 0.427, 22.125], [8.328, 9.811, 21.838], [6.651, 3.282, 19.827], [6.576, 9.489, 23.649], [8.326, 7.087, 21.646], [8.323, 1.838, 21.638], [6.599, 10.083, 18.218], [6.195, 10.13, 16.145], [7.988, 1.291, 17.754], [4.825, 8.342, 23.227], [9.991, 5.95, 19.832], [7.429, 4.587, 16.096], [1.324, 8.343, 23.23], [1.324, 4.565, 21.84], [6.212, 2.265, 15.871], [4.824, 9.812, 21.835], [8.324, 3.089, 23.224], [6.471, 5.996, 19.984], [8.325, 4.562, 21.838], [1.86, 3.493, 17.278], [8.303, 7.511, 19.53], [3.076, 1.796, 23.594], [3.079, 7.048, 23.603], [0.052, 3.016, 19.441], [6.575, 5.676, 22.129], [10.076, 8.516, 19.833], [10.164, 9.987, 18.155], [8.6, 2.297, 14.462], [4.822, 4.564, 21.839], [6.572, 7.048, 23.597], [6.574, 1.797, 23.592], [2.877, 8.493, 19.681], [10.143, 5.856, 16.34], [4.821, 7.089, 21.643], [3.19, 5.91, 19.994], [4.822, 1.838, 21.638], [10.071, 1.795, 23.597], [1.324, 9.813, 21.837], [3.074, 0.427, 22.123], [1.321, 7.091, 21.648], [10.428, 0.211, 16.319], [6.633, 4.79, 18.376], [8.326, 8.341, 23.229], [6.815, 8.947, 14.652], [3.073, 9.489, 23.65], [1.321, 1.84, 21.64], [4.823, 3.089, 23.224], [10.076, 9.488, 23.653], [10.072, 7.046, 23.606], [1.148, 7.301, 19.576], [10.074, 5.679, 22.132], [1.294, 1.675, 16.19], [1.323, 3.091, 23.226], [6.576, 0.426, 22.122], [3.073, 5.679, 22.131], [8.468, 2.192, 19.541], [4.455, 8.836, 17.806], [3.043, 3.183, 19.702], [3.252, 0.71, 20.089], [3.202, 4.632, 18.326], [4.679, 7.421, 19.533], [4.924, 2.193, 19.592], [6.574, 4.237, 23.652], [3.169, 1.067, 15.799], [6.076, 9.494, 12.377], [4.946, 3.65, 18.039], [8.462, 3.868, 18.28], [10.074, 4.236, 23.654], [10.482, 4.339, 17.905], [3.073, 4.237, 23.654], [1.506, 5.866, 18.098], [10.031, 2.916, 16.546], [5.284, 7.808, 15.016], [6.421, 8.532, 19.578], [4.695, 6.216, 17.807], [0.794, 1.645, 14.248], [8.01, 2.73, 16.107], [7.81, 6.476, 17.874], [2.631, 7.022, 15.692], [9.072, 1.374, 11.998], [8.353, 9.088, 18.037], [8.349, 6.207, 16.111], [4.804, 0.849, 18.061], [9.844, 0.629, 19.876], [3.173, 10.07, 18.611], [4.893, 1.085, 16.173], [9.744, 0.776, 13.662], [0.878, 8.374, 17.707], [8.441, 10.161, 14.304], [4.21, 7.522, 16.391], [1.089, 6.973, 16.521], [1.584, 1.956, 19.726]]}, "run_times": ["melt and quench of 2 cells with the learned potential PET-MAD, 64 runs (166 atoms): 2,062 to 4,913 s each on 4 vCPUs (AMD EPYC, Intel Xeon).", "r²SCAN relaxation, 128 runs (166 atoms): 105 to 1,262 s each on 16 vCPUs (AMD EPYC, Intel Xeon).", "HSE06 single point, 4 runs (166 atoms): 441 to 734 s each on 16 vCPUs (AMD EPYC)."]}